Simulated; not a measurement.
{"formula": "Y2ZrTe4", "space_group": "C2/m", "property": "plasma frequency and Fermi velocity", "method": {"name": "r²SCAN+rVV10", "program": "The DFT code and BoltzTraP2 26.3.1", "known_error": "In our tests on 28 metals, its plasma frequencies missed the measured ones by 13% in the median and were mostly too high, most of all in the magnets Fe and FeSn, at 1.7 and 2.6 times the measured."}, "notes": ["BoltzTraP2 interpolated the bands from 282 irreducible k-points. The sums over the Fermi surface are at 300 K, without spin–orbit coupling. The plasma frequency is Drude's, unscreened. All electrons are taken to have one mean free path λ, which isn't calculated. Correlations that make electrons heavier are left out."], "caution": "Some of these results are doubtful; see the notes after them.", "values": {"plasma_frequency_eV": 1.24, "rms_fermi_velocity_1e5_m_per_s": 3.19, "resistivity_times_mean_free_path_1e-16_ohm_m2": 106, "lowest_plasma_frequency_eV": 1.15, "highest_plasma_frequency_eV": 1.39, "resistivity_times_mean_free_path_along_best_axis_1e-16_ohm_m2": 87.6, "resistivity_times_mean_free_path_along_worst_axis_1e-16_ohm_m2": 121}, "structure": {"cell": {"a": 15.492, "b": 4.261, "c": 7.518, "beta": 118.75}, "sites": [["Y", "4i", 0.2516, 0, 0.2361], ["Zr", "2a", 0, 0, 0], ["Te", "4i", 0.1126, 0, 0.7804], ["Te", "4i", 0.3798, 0, 0.7108]], "relaxed_in": "r²SCAN+rVV10", "starting_structure": "a calculated one from the Alexandria database"}, "ground_state": {"method": "r²SCAN+rVV10", "program": "dft", "energy_above_hull_meV_per_atom": 80, "magnetic_order": "none"}, "notes_on_the_results": {"notes": ["The plasma frequency is 1.39 eV at 8° from the normal to the bc plane and 1.15 across that direction, with a root mean square of 1.24. On their own k-mesh, these sums have 0.18 states per eV and atom at the Fermi level.", "The resistivity times λ is 87.6 × 10⁻¹⁶ Ω m² at 11° from the normal to the bc plane, 116 at 11° from c and 121 along b, with a harmonic mean of 106.", "In this method it has few carriers, whose number rests on a slight overlap of the bands, so these figures are only rough."]}, "run_times": {"this_property": ["r²SCAN+rVV10 single point with band energies, 3 runs (7 atoms, 243 k-points): from 8 s (bands at 112 k-points) to 21 s (bands at 320 k-points) on 16 vCPUs (Intel Xeon), summing to 46 s.", "BoltzTraP2, band interpolation and Boltzmann transport, 2 runs (7 atoms, 4 bands): 3 s (112 irreducible k-points) and 3 s (282 irreducible k-points) on 4 vCPUs (AMD EPYC).", "Together these used 13 vCPU-minutes."]}}